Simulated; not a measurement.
{"formula": "Cd3(BO3)(PO4)", "space_group": "Pna2_1", "property": "refractive index and optical absorption", "method": {"name": "r²SCAN by independent particles, moved to HSE06's gap, without excitons, local fields, phonons or spin–orbit coupling", "program": "dft", "known_error": "In our tests on 54 crystals with direct gaps over 1.2 eV, it missed the refractive index measured below the gap by 3% on average, while Abbe numbers were about a quarter too high, and absorption near the edge was often only half the measured."}, "notes": ["The onsets share the error of HSE06's gap. In our tests on 31 oxides and halides of Zn, Cd, Ga, In, Ge, Sn or Sb, HSE06's gap was nearly always narrower than the measured one, by 0.55 eV on average.", "The remaining notes are on the crystal's structure and ground state.", "The gap in r²SCAN is typically 20 to 30% too narrow, by our tests."], "structure": {"cell": {"a": 13.264, "b": 8.858, "c": 5.094}, "sites": [["Cd", "4a", 0.0979, 0.0896, 0], ["Cd", "4a", 0.138, 0.5961, 0.483], ["Cd", "4a", 0.2464, 0.2607, 0.4868], ["B", "4a", 0.2281, 0.9299, 0.4843], ["P", "4a", 0.004, 0.7301, 0.0086], ["O", "4a", 0.0041, 0.1121, 0.3824], ["O", "4a", 0.0102, 0.7455, 0.3118], ["O", "4a", 0.0901, 0.3609, 0.4279], ["O", "4a", 0.099, 0.6456, 0.9172], ["O", "4a", 0.2188, 0.0388, 0.677], ["O", "4a", 0.2201, 0.9672, 0.2215], ["O", "4a", 0.2489, 0.7818, 0.5486]], "relaxed_in": "r²SCAN", "starting_structure": "a calculated one from the Materials Project"}, "values": {"refractive_index_at_long_wavelengths": 1.77, "electronic_permittivity": 3.13, "refractive_index_at_589_nm": 1.79, "refractive_index_at_589_nm_by_polarisation": {"along a": 1.77, "along b": 1.81, "along c": 1.8}, "birefringence_at_long_wavelengths": 0.039, "birefringence_at_589_nm": 0.043, "abbe_number": 48, "onset_of_direct_absorption_at_1_per_μm_eV": 4.91, "onset_above_band_gap_eV": 1.0, "onset_of_direct_absorption_at_10_per_μm_eV": 5.99, "direct_absorption_at_589_nm_per_μm": 0, "efficiency_of_an_ideal_solar_cell_0.5_μm_thick_by_direct_absorption_percent": 0.0}, "ground_state": {"method": "r²SCAN", "program": "dft", "energy_above_hull_meV_per_atom": 0, "magnetic_order": "none"}, "notes_on_the_results": {"notes": ["Every transition is moved up by 1.14 eV, which makes the least direct gap 4.02 eV, as in HSE06. The band gap in HSE06 is 3.91 eV, and without phonons nothing is absorbed between the two.", "The transition across r²SCAN's least direct gap, at Γ, is forbidden or nearly so: its Kane energy 2|p|²/m is under 0.01 eV. The first transition at that point whose mean Kane energy is 1 eV or more lies 1.69 eV higher.", "Direct absorption that is under 1 per μm, but can still matter in a thick piece, begins at the least direct gap of 4.02 eV.", "Some polarisation reaches 1 per μm at 4.79 eV, and at 5.10 eV all of them do, a spread of 0.31 eV. By axis, it is first reached at 5.10 eV along a, 4.93 eV along b and 4.79 eV along c.", "Up to 11 eV, the mean ε₂, smoothed by 0.1 eV, has peaks of 2.3 at 7.9 eV and 3.0 at 10.1 eV."]}, "run_times": {"this_property": ["HSE06 single point with band energies (48 atoms, 20 k-points, bands at 7 k-points): 71 s on 32 vCPUs (AMD EPYC).", "r²SCAN single point with independent-particle optics (48 atoms, 36 k-points, 18-point k-mesh for the optics, 353 bands, k·p interpolation between the k-points): 99 s on 16 vCPUs (AMD EPYC).", "r²SCAN single point with independent-particle optics (48 atoms, 36 k-points, 1 k-point for the optics, 72 empty bands): 46 s on 16 vCPUs (AMD EPYC).", "Together these used 77 vCPU-minutes."]}}